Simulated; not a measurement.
{"formula": "Ca2In", "space_group": "P6_3/mmc", "property": "orbital make-up of the electronic states", "method": {"name": "r²SCAN, with Löwdin's projections of the states", "program": "our DFT code", "known_error": "In our tests on 61 crystals, our DFT code and VASP agreed within 0.05 eV on a centre and 1 point on a share nine times in ten, but another choice of orbitals often changes a share by 10 to 60% of itself, and typically moves a centre by 0.1 eV, or by 0.3 for an early metal's d and 0.7 for a metal's p."}, "notes": ["Our DFT code projects the states on free atoms' orbitals, made orthogonal by Löwdin's method, and our own script averages over energy, so counts and shares are approximate.", "A shell's centre is the mean energy of the middle 80% of its filled states, over all its element's atoms, and its marks are the means around their 10% and 90% points. Its count includes its share of the bonds, so a formally empty shell has one too.", "Energies are from the Fermi level, and states are counted down to −17 eV. A shell may have gaps between its marks, so its centre is a mean and needn't be a level. Weight in a distant band can pull a mark far out, and the centre too.", "Densities of states are of both spins, and are converged to about 5%, except beside narrow peaks and in dips. Those at the Fermi level are averaged over about 0.1 eV, so beside a steep edge they take in its tail.", "The rest of the states lies in shells that aren't named, such as most elements' outer s, or in no orbital, as between the atoms. Most metals' empty p shells aren't projected on, so their neighbours' counts and shares take in part of that weight.", "The empty d shell of Ca is projected on for the shares, and not for the counts.", "The d shell of Ca is wide enough to take in part of the neighbours' states, so its weight at the Fermi level can be too high.", "These states are calculated without spin–orbit coupling, which would split In 5p."], "values": {"filled_shells": {"In 5s": {"electrons_per_atom": 1.6, "centre_eV": -5.14, "lower_mark_eV": -5.8, "upper_mark_eV": -3.1}, "In 5p": {"electrons_per_atom": 3.5, "centre_eV": -1.03, "lower_mark_eV": -2.3, "upper_mark_eV": -0.2}}, "states_at_the_fermi_level_per_eV_per_atom": 1.16, "mean_states_per_eV_per_atom_in_ranges_from_the_fermi_level": {"−1.5 to 0 eV": 0.73, "−0.3 to 0 eV": 0.98, "0 to 0.3 eV": 0.93, "0 to 1.5 eV": 0.5}, "shares_at_the_fermi_level_percent": {"In 5p": 47, "Ca 3d": 47, "the rest": 6}, "states_at_the_fermi_level_per_eV_per_atom_of_its_element": {"Ca 3d": 0.82, "In 5s": 0.011, "In 5p": 1.64}}, "structure": {"cell": {"a": 5.547, "c": 7.137}, "sites": [["Ca", "2a", 0, 0, 0], ["Ca", "2c", "1/3", "2/3", 0.25], ["In", "2d", "1/3", "2/3", 0.75]], "relaxed_in": "r²SCAN", "starting_structure": "a calculated one from the Alexandria database"}, "ground_state": {"method": "r²SCAN", "program": "our DFT code", "energy_above_hull_meV_per_atom": 26, "magnetic_order": "none"}, "notes_on_the_results": {"notes": ["Within 1.5 eV of the Fermi level the density of states, per eV and atom and averaged over about 0.1 eV, is highest (1.25) at +0.05 eV. It stays above half of that from −0.38 to +0.23 eV. Within 1.5 eV of the Fermi level it is lowest (0.14) at +0.50 eV.", "The remaining notes are on the crystal's structure and ground state.", "The crystal lies 26 meV per atom above another structure of this formula, a measured one (COD 7222694) in space group Pnma."]}, "run_times": {"this_property": ["Our DFT code, r²SCAN single point with density of states, 2 runs (6 atoms, 320 k-points, 1,764-point k-mesh for the density of states): 26 to 29 s each on 4 vCPUs (Intel Xeon).", "Of these, the runs added for the analysis of the shells (methods run: r²SCAN) used 1.7 vCPU-minutes.", "Of these, the runs added for the analysis of the Fermi level (methods run: r²SCAN) used 1.9 vCPU-minutes.", "A calculation may also rest on runs that weren't added for it."]}}